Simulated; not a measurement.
{"material": "amorphous Sn₂₉In₂₈Ga₂₆Si₁₇ oxide", "nominal_atomic_percent": {"Ga": 9.52, "In": 10.26, "O": 63.37, "Si": 6.23, "Sn": 10.62}, "how_its_cells_were_made": "The learned potential PET-MAD-S 1.6 cooled 6 melts of about 101 atoms (starting temperature 3600 to 3900 K) at 79 to 87 K/ps, with its pressure corrected to DFT's, to 45% of their starting temperature, and then to 300 K in a few ps. VASP, in r²SCAN+rVV10 without spin, then relaxed each glass's atoms and volume at 0 K. Springs kept the hot anions from pairing. So fast a quench leaves more disorder than a real glass has, and the composition may really crystallise or unmix.", "cell": "Number 6 of 6. One cell's values scatter about the glass's.", "atoms_in_the_cell": {"Ga": 10, "In": 10, "O": 64, "Si": 7, "Sn": 10}, "structure": {"method": "A learned potential's quench, last relaxed in r²SCAN+rVV10 by our DFT code.", "cubic_cell_side_angstrom": 10.837, "positions_angstrom": {"Ga": [[1.55, 8.34, 5.84], [10.65, 1.15, 6.24], [7.25, 6.65, 3.98], [5.96, 6.31, 10.17], [5.19, 1.36, 0.93], [8.34, 1.99, 8.4], [4.53, 8.06, 5.15], [1.4, 5.51, 10.09], [4.0, 0.37, 5.14], [0.25, 5.01, 2.02]], "In": [[2.85, 2.75, 3.39], [2.37, 2.9, 7.05], [8.98, 6.89, 1.19], [4.44, 9.3, 10.73], [3.46, 6.67, 8.08], [8.25, 3.44, 5.4], [8.73, 2.8, 1.98], [1.61, 10.61, 8.61], [8.9, 5.11, 9.26], [3.31, 6.39, 2.07]], "O": [[9.25, 2.95, 9.85], [6.27, 7.57, 5.4], [9.81, 8.65, 3.69], [3.72, 0.13, 1.15], [0.78, 9.82, 1.95], [0.25, 7.1, 2.16], [1.65, 7.06, 9.06], [7.4, 2.42, 3.65], [5.68, 0.94, 4.99], [10.73, 3.2, 1.17], [8.6, 8.25, 8.68], [8.22, 3.92, 7.7], [8.29, 5.95, 5.33], [3.83, 4.48, 2.87], [7.94, 10.31, 3.98], [9.12, 9.0, 0.78], [10.48, 10.63, 5.11], [7.65, 5.93, 10.72], [1.68, 4.92, 7.18], [8.95, 0.65, 1.56], [10.32, 6.35, 10.27], [0.9, 1.44, 7.7], [7.49, 7.73, 2.54], [1.02, 2.33, 5.32], [9.73, 2.88, 3.92], [3.37, 8.36, 1.52], [10.41, 4.44, 5.74], [4.2, 9.59, 4.21], [6.24, 0.3, 2.27], [8.98, 1.76, 6.63], [6.44, 2.15, 8.06], [3.29, 8.15, 6.52], [0.81, 3.84, 9.57], [1.65, 8.72, 3.96], [6.57, 9.08, 0.3], [3.19, 5.05, 9.61], [3.88, 6.63, 4.19], [1.78, 5.36, 1.06], [9.25, 5.07, 2.2], [5.59, 4.44, 9.53], [4.8, 7.56, 9.49], [0.74, 6.77, 5.52], [8.79, 8.9, 6.13], [3.52, 10.33, 9.16], [6.97, 6.16, 8.12], [0.42, 9.46, 9.92], [2.66, 0.77, 3.82], [10.07, 6.26, 7.6], [5.76, 0.56, 10.2], [3.79, 2.64, 8.66], [3.49, 3.33, 5.29], [6.87, 2.95, 0.99], [4.58, 5.36, 6.9], [4.22, 3.04, 0.43], [4.96, 2.24, 2.77], [6.25, 5.17, 3.48], [6.24, 3.82, 5.71], [5.07, 5.89, 0.95], [1.17, 4.2, 3.49], [0.73, 9.1, 7.32], [8.78, 0.35, 9.4], [6.17, 9.99, 7.92], [0.56, 1.26, 10.43], [3.53, 0.79, 6.83]], "Si": [[10.8, 2.79, 10.43], [9.2, 9.7, 4.8], [0.19, 3.49, 4.57], [6.19, 1.38, 3.55], [0.36, 5.62, 6.55], [4.11, 3.75, 9.82], [0.36, 8.51, 2.92]], "Sn": [[6.2, 4.24, 7.63], [4.96, 0.74, 8.32], [7.41, 9.78, 9.43], [7.69, 9.75, 2.06], [10.29, 10.61, 0.39], [2.84, 9.96, 2.64], [7.88, 7.32, 6.79], [5.59, 4.17, 1.82], [4.68, 4.89, 4.88], [10.66, 7.91, 8.81]]}}, "density": {"method": "The volume that VASP's r²SCAN+rVV10 gave after the learned potential's quench.", "known_error": "It was 4% from the measured density (root mean square) in 45 oxide glasses and dense films.", "g_per_cm3": 5.55}, "thermal_conductivity": {"method": "Calculated by the harmonic theory of Allen and Feldman, in r²SCAN+rVV10 without spin, by our plane-wave PAW DFT code. That relaxed the cell's atoms again at its volume, to 0.003 eV/Å, and found its force constants by perturbation theory, at 500 eV and Γ. They were interpolated to 4×4×4 wavevectors, with the long-ranged forces of the Born charges. A mode's diffusivity sums its couplings to the others by the heat flux, and we gave that sum's delta function a Gaussian's standard deviation of 1.1 meV, which is four spacings of the lower half of the modes. The modes have Bose–Einstein statistics, and the structure is frozen at every temperature. Anharmonicity, the long free paths of sound waves, any electrons' heat and a film's interfaces are left out.", "known_error": "It usually reads low, and it failed its check on films. For about 55 bulk oxide glasses at room temperature, it gave a median 0.8 of the measured value, and 0.65 to 1.1 for eight in ten. About a quarter of those were measured as diffusivities, which we multiplied by our own heat capacities. For 19 oxide and nitride films the median was 0.8 too, but that range was 0.5 to 1.6, and it predicted the changes between one laboratory's films no better than assuming none. In–Zn and In–Ga–Zn oxides read 0.45 to 0.75, and no oxide of Hf or Zr could be checked. Other temperatures are nearly unchecked, and the cold values can be much lower still, as Si₃N₄'s was at 100 K.", "at_300_k_w_per_m_k": 0.697, "along_x_y_and_z_at_300_k_w_per_m_k": [0.668, 0.697, 0.726], "by_temperature_w_per_m_k": {"100 K": 0.399, "150 K": 0.521, "200 K": 0.602, "250 K": 0.658, "300 K": 0.697, "400 K": 0.746, "500 K": 0.773, "600 K": 0.79}}, "dielectric_response": {"method": "Perturbation theory in r²SCAN+rVV10 by our DFT code, on a shifted 2×2×2 mesh, with the ions' part from the harmonic modes at Γ. One soft mode can dominate that part in a cell.", "known_error": "These weren't themselves checked against measurements. In 356 oxide cells both constants were a median 2% above those of a method in VASP, whose static constant erred by about 25% against measured oxides. That one was 1.6 to 1.8 times too high for five of nine films with much La or Zr, and only 0.4 to 0.6 of the four highest measured constants, those of Nb₂O₅, SrTa₂O₆, LaLuO₃ and a bismuth borate.", "electronic_dielectric_constant": 3.69, "static_dielectric_constant": 12.2, "mean_born_charges_e": {"Ga": 2.98, "In": 3.35, "O": -1.97, "Si": 3.28, "Sn": 3.95}}, "run_times": ["r²SCAN+rVV10 relaxation, perturbation theory with a field and Allen–Feldman sums in our DFT code (101 atoms): 560 s on 16 vCPUs (AMD EPYC)."]}